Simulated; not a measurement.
{"formula": "La2Ni3", "space_group": "Cmce", "property": "shifts of the vibrations at Γ with pressure", "method": {"name": "harmonic modes at Γ, from force constants by perturbation theory in r²SCAN, in cells with 2% less and more volume, with the shape and atoms relaxed", "program": "The DFT code, with our own scripts for the modes and their slopes", "known_error": "In our only test on a metal, Sb, the slope was nearly twice the measured one, while in 14 insulators without moments, half of 62 measured slopes, all under 10 cm⁻¹ per GPa, were met within 0.4."}, "notes": ["A Grüneisen parameter is −d ln ν/d ln V, and a slope is that times the frequency over the bulk modulus, both at zero pressure and 0 K.", "In our tests, two codes' Grüneisen parameters differed by up to 0.15 for lines above 170 cm⁻¹, and mostly by up to 0.4 for those from 90 to 150, and none under 90 was compared. For a line near 90 cm⁻¹ that pressure softens fast, they were −5.9 and −4.4.", "In our tests on 20 non-magnetic metals in r²SCAN, 1.5 times the k-points along each axis changed the highest line's Grüneisen parameter by 3% or less in 18, and by 10 and 14% in the other two.", "The k-points can move a metal's low modes far: in our tests a denser mesh raised one by half in one metal, and made a large imaginary one real in another.", "Wavevectors q are in the reciprocal axes of the conventional cell."], "caution": "Some of these results are doubtful; see the notes after them.", "structure": {"cell": {"a": 4.96, "b": 9.621, "c": 7.943}, "sites": [["La", "8f", 0, 0.1539, 0.4052], ["Ni", "4a", 0, 0, 0], ["Ni", "8e", 0.25, 0.4113, 0.25]], "relaxed_in": "r²SCAN", "starting_structure": "a measured one from the Crystallography Open Database"}, "values": {"highest_mode_slope_cm-1_per_GPa": 6.9, "highest_mode_gruneisen_parameter": 2.5, "least_gruneisen_parameter_of_modes_from_50_cm-1": -0.3, "modes": [{"frequency_cm-1": 52, "symmetry": "B1u", "allowed_in": "infrared", "gruneisen_parameter": 2.5, "slope_cm-1_per_GPa": 1.5, "kinetic_energy_and_motion": "La 87%"}, {"frequency_cm-1": 62, "symmetry": "B3g", "allowed_in": "Raman", "gruneisen_parameter": 0.3, "slope_cm-1_per_GPa": 0.2, "kinetic_energy_and_motion": "La 92%"}, {"frequency_cm-1": 65, "symmetry": "B1g", "allowed_in": "Raman", "gruneisen_parameter": -0.2, "slope_cm-1_per_GPa": -0.1, "kinetic_energy_and_motion": "Ni 61%, La 39%"}, {"frequency_cm-1": 70, "symmetry": "B3u", "allowed_in": "infrared", "gruneisen_parameter": 1.8, "slope_cm-1_per_GPa": 1.5, "kinetic_energy_and_motion": "Ni 64%, La 36%"}, {"frequency_cm-1": 71, "symmetry": "Au", "allowed_in": "neither Raman nor infrared", "gruneisen_parameter": 0.7, "slope_cm-1_per_GPa": 0.6, "kinetic_energy_and_motion": "La 90%"}, {"frequency_cm-1": 73, "symmetry": "B1g", "allowed_in": "Raman", "gruneisen_parameter": 1.3, "slope_cm-1_per_GPa": 1.1, "kinetic_energy_and_motion": "La 60%, Ni 40%"}, {"frequency_cm-1": 82, "symmetry": "B1u", "allowed_in": "infrared", "gruneisen_parameter": 2.3, "slope_cm-1_per_GPa": 2.2, "kinetic_energy_and_motion": "Ni 66%, La 34%"}, {"frequency_cm-1": 85, "symmetry": "Ag", "allowed_in": "Raman", "gruneisen_parameter": 0.5, "slope_cm-1_per_GPa": 0.5, "kinetic_energy_and_motion": "Ni 51%, La 49%"}, {"frequency_cm-1": 95, "symmetry": "B2g", "allowed_in": "Raman", "gruneisen_parameter": -0.3, "slope_cm-1_per_GPa": -0.3, "kinetic_energy_and_motion": "La 68%, Ni 32%"}, {"frequency_cm-1": 97, "symmetry": "B2u", "allowed_in": "infrared", "gruneisen_parameter": 1.6, "slope_cm-1_per_GPa": 1.9, "kinetic_energy_and_motion": "La 70%, Ni 30%"}, {"frequency_cm-1": 103, "symmetry": "B3g", "allowed_in": "Raman", "gruneisen_parameter": 1.6, "slope_cm-1_per_GPa": 2.0, "kinetic_energy_and_motion": "La 88%"}, {"frequency_cm-1": 104, "symmetry": "B1u", "allowed_in": "infrared", "gruneisen_parameter": 1.8, "slope_cm-1_per_GPa": 2.2, "kinetic_energy_and_motion": "Ni 85%, La 15%"}, {"frequency_cm-1": 105, "symmetry": "Ag", "allowed_in": "Raman", "gruneisen_parameter": 0.8, "slope_cm-1_per_GPa": 1.0, "kinetic_energy_and_motion": "La 88%"}, {"frequency_cm-1": 108, "symmetry": "B3u", "allowed_in": "infrared", "gruneisen_parameter": 0.4, "slope_cm-1_per_GPa": 0.6, "kinetic_energy_and_motion": "Ni 100%"}, {"frequency_cm-1": 111, "symmetry": "Au", "allowed_in": "neither Raman nor infrared", "gruneisen_parameter": 0.5, "slope_cm-1_per_GPa": 0.7, "kinetic_energy_and_motion": "Ni 99%"}, {"frequency_cm-1": 116, "symmetry": "B2u", "allowed_in": "infrared", "gruneisen_parameter": 2.6, "slope_cm-1_per_GPa": 3.5, "kinetic_energy_and_motion": "Ni 52%, La 48%"}, {"frequency_cm-1": 124, "symmetry": "B2g", "allowed_in": "Raman", "gruneisen_parameter": 1.7, "slope_cm-1_per_GPa": 2.5, "kinetic_energy_and_motion": "Ni 68%, La 32%"}, {"frequency_cm-1": 130, "symmetry": "B2u", "allowed_in": "infrared", "gruneisen_parameter": 0.6, "slope_cm-1_per_GPa": 0.9, "kinetic_energy_and_motion": "Ni 81%, La 19%"}, {"frequency_cm-1": 140, "symmetry": "Ag", "allowed_in": "Raman", "gruneisen_parameter": 2.1, "slope_cm-1_per_GPa": 3.5, "kinetic_energy_and_motion": "La 63%, Ni 37%"}, {"frequency_cm-1": 149, "symmetry": "B3g", "allowed_in": "Raman", "gruneisen_parameter": 1.7, "slope_cm-1_per_GPa": 3.1, "kinetic_energy_and_motion": "Ni 83%, La 17%"}, {"frequency_cm-1": 151, "symmetry": "B1g", "allowed_in": "Raman", "gruneisen_parameter": 1.6, "slope_cm-1_per_GPa": 2.9, "kinetic_energy_and_motion": "Ni 100%"}, {"frequency_cm-1": 155, "symmetry": "Au", "allowed_in": "neither Raman nor infrared", "gruneisen_parameter": 2.0, "slope_cm-1_per_GPa": 3.6, "kinetic_energy_and_motion": "Ni 92%"}, {"frequency_cm-1": 180, "symmetry": "B1u", "allowed_in": "infrared", "gruneisen_parameter": 2.38, "slope_cm-1_per_GPa": 5.1, "kinetic_energy_and_motion": "Ni 98%"}, {"frequency_cm-1": 184, "symmetry": "B3u", "allowed_in": "infrared", "gruneisen_parameter": 2.04, "slope_cm-1_per_GPa": 4.4, "kinetic_energy_and_motion": "Ni 98%"}, {"frequency_cm-1": 189, "symmetry": "B2u", "allowed_in": "infrared", "gruneisen_parameter": 2.08, "slope_cm-1_per_GPa": 4.7, "kinetic_energy_and_motion": "Ni 98%"}, {"frequency_cm-1": 212, "symmetry": "B3g", "allowed_in": "Raman", "gruneisen_parameter": 2.6, "slope_cm-1_per_GPa": 6.5, "kinetic_energy_and_motion": "Ni 96%"}, {"frequency_cm-1": 232, "symmetry": "B1u", "allowed_in": "infrared", "gruneisen_parameter": 2.5, "slope_cm-1_per_GPa": 6.9, "kinetic_energy_and_motion": "Ni 99%"}], "bulk_modulus_GPa": 84, "percent_change_of_axes_for_1_percent_of_volume": {"a": 0.29, "b": 0.38, "c": 0.33}}, "ground_state": {"method": "r²SCAN", "program": "dft", "energy_above_hull_meV_per_atom": 3, "magnetic_order": "none"}, "notes_on_the_results": {"notes": ["If it's really a metal, free electrons largely hide the infrared lines.", "Its harmonic spectrum, by frozen waves, leaves it unsettled whether any mode is imaginary. The lowest came out at 9i cm⁻¹ at q = (0, 1/2, 0)."]}, "run_times": {"this_property": ["r²SCAN relaxation in a fixed cell, 8 runs (10 atoms, 480 k-points): from 15 s to 33 s (both of those: 2 steps) on 16 vCPUs, summing to 2.8 min.", "r²SCAN DFPT Γ-point phonons with their ground state, 3 runs (10 atoms, 480 k-points): 27 to 40 min each on 16 vCPUs, summing to 1.7 h.", "Together these used 27 vCPU-hours."]}}